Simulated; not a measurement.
{"series": "Co in place of Ge at the dislocations of Ge", "what_changes": "the dislocation", "about": "These values are gathered from the members' own records, and the series may have further members that aren't given here. A pair of members is compared in the methods that have both. The methods disagree on it if two put it in opposite orders, each by more than any stated margin, and it's otherwise too close to tell if one is within that margin. Signs are counted likewise. A percentage is null where the mean size is within the margin. Agreement between methods doesn't show that they're right.", "quantities": [{"quantity": "the binding energy at the best place found, with the Fermi level at mid-gap unless a note says otherwise, in eV (positive for attraction)", "methods_and_checks": ["Plane-wave PAW DFT, on periodic arrays of dislocations 1 to 4 nm apart. r²SCAN relaxed the structures, and the other methods are single points. This kind of calculation missed its small check against measurements. In Si, r²SCAN binds neutral O 44% and neutral B 90% more strongly than measured, and neutral Au 53% more weakly, though measurements average over sites. A weaker check of sites, mostly against images of nitride alloys, passed with 9 of 10: in eight cases in GaN, AlN and diamond (four from one experiment) r²SCAN puts the solute on the observed side of the core, as its size alone would, and in GaN it picks the dislocation that gathers more Al, but not the one that gathers more Mg. Binding energies in other hosts, and the charge levels, are unchecked."], "members": [{"member": "30° Shockley partial", "note": "Its charge is −1 at the core and −2 in the perfect crystal. Its record lists doubts.", "r²SCAN": 0.66, "HSE06": 0.68, "dielectric-dependent r²SCAN hybrid": 0.66}, {"member": "90° Shockley partial (double period)", "note": "Its charge is −1 at the core and −2 in the perfect crystal. Its record lists doubts.", "r²SCAN": 0.71, "HSE06": 0.8, "dielectric-dependent r²SCAN hybrid": 0.75}, {"member": "90° Shockley partial (single period)", "note": "Its charge is −1 at the core and −2 in the perfect crystal. Its record lists doubts.", "r²SCAN": 0.83, "HSE06": 0.9, "dielectric-dependent r²SCAN hybrid": 0.86}, {"member": "perfect screw dislocation (glide set)", "note": "Its charge is −1 at the core and −2 in the perfect crystal. Its Fermi level is 48% of the way up the gap. In r²SCAN the clean cell would itself take up charge at that Fermi level, so the neutral line isn't the true reference there. Its record lists other doubts.", "r²SCAN": 0.77, "HSE06": 0.78, "dielectric-dependent r²SCAN hybrid": 0.76}], "agreement": {"margin": 0.03, "all methods": {"on_each_member's_sign": {"agree": 4, "disagree": 0}, "on_each_pair's_order": {"agree": 5, "disagree": 0, "too_close_to_tell": 1}}, "HSE06 against r²SCAN": {"on_each_member's_sign": {"agree": 4, "disagree": 0}, "on_each_pair's_order": {"agree": 5, "disagree": 0, "too_close_to_tell": 1}, "mean_difference": 0.0475, "mean_absolute_difference_as_percent_of_the_mean_size": 6.4, "mean_absolute_difference_in_changes_between_members_as_percent_of_their_mean_size": 50.9}, "dielectric-dependent r²SCAN hybrid against r²SCAN": {"on_each_member's_sign": {"agree": 4, "disagree": 0}, "on_each_pair's_order": {"agree": 5, "disagree": 0, "too_close_to_tell": 1}, "mean_difference": 0.015, "mean_absolute_difference_as_percent_of_the_mean_size": 2.7, "mean_absolute_difference_in_changes_between_members_as_percent_of_their_mean_size": 31.6}}}]}